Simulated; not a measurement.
{"formula": "Sc2RhPd", "space_group": "Fm-3m", "property": "Bader charges", "method": {"name": "r²SCAN, with Bader's analysis of the density", "program": "our DFT code", "known_error": "In our tests on over 100 crystals, our DFT code's and VASP's mean charges of an element differed by 0.01 e in the median, and by about 0.3 e at most, in perchlorates, where our DFT code's match a calculation with all the electrons."}, "notes": ["A Bader charge is not an oxidation state: in a salt it's usually smaller, and in an alloy it also counts how the atoms share the space.", "Our own script averages the atoms' charges, and gives any maximum of the density on a bond between two like atoms of a non-metal or metalloid to those atoms.", "Electrons between the atoms, as in an electride, count as an atom's unless the density has a maximum there."], "structure": {"cell": {"a": 6.504}, "sites": [["Sc", "8c", 0.25, 0.25, 0.25], ["Rh", "4a", 0, 0, 0], ["Pd", "4b", 0.5, 0.5, 0.5]], "relaxed_in": "r²SCAN", "starting_structure": "a calculated one from the Alexandria database"}, "values": {"mean_charges_e": {"Sc": 1.59, "Rh": -1.72, "Pd": -1.45}, "mean_basin_volumes_Å3": {"Sc": 10.5, "Rh": 24.7, "Pd": 23.1}}, "ground_state": {"method": "r²SCAN", "program": "our DFT code", "energy_above_hull_meV_per_atom": 16, "magnetic_order": "none"}, "notes_on_the_results": {"notes": ["The remaining notes are on the crystal's structure and ground state.", "Another structure of this formula, one from OQMD in space group P4/mmm, lies 9 meV per atom below the crystal."]}, "run_times": {"this_property": ["Our DFT code, r²SCAN single point with Bader charges (4 atoms, 15×15×15 k-mesh): 10 s on 4 vCPUs (AMD EPYC)."]}}